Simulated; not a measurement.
{"formula": "Al7BN8", "space_group": "Cm", "property": "a dopant's or impurity's charge states, levels and formation energy", "of": {"defect": "Er on Al's site", "site": ["Al", "4b", 0.3422, 0.2447, 0.1726]}, "series": ["Guests on Al's site in Al7BN8 (Cm)", "Er on Al's site in different crystals"], "results": {"r²SCAN": {"method": {"name": "r²SCAN supercell at one k-point, searched from several starting structures in PBEsol, corrected for its size, and set against HSE06's band edges, with the energies of the states that are stable or nearly so from a larger supercell of 240 atoms, with the 4f electrons of Er held in the core, as many as Er³⁺ has", "program": "VASP 6.6.1 for the supercells and the alignment of the band edges, and our DFT code for the host's permittivities, gap in HSE06 and competing phases, with our own scripts for the search, the relaxations and the size correction", "known_error": "As it's run here, against 16 measured levels of s and p elements on a site (12 in Si or Ge), this method was 0.09 eV off on average, or 7% of the gap (34% at worst), where guessing mid-gap is 31% off. That passed our mark. It gave no value for 2 more. The tests of the method as it's run here weren't blind: the calculation, and our rules for which values count, were refined after results on those cases had been seen, though nothing was fitted to them. Any level at which the 4f shell of Er gains or loses an electron is missing, and so is any charge that needs one. Formation energies were checked only for 8 interstitial 3d metals in Si, and were 0.43 eV (16%) from measured ones on average, and mostly too low.", "formation_energies": "They are VASP's, all raised by 0.23 eV, which is our DFT code's difference from it on single points at a charge of 0, each with its own elements. That is because VASP's PAW files here are lighter."}, "values": {"host_band_gap_in_HSE06_eV": 5.08, "stable_charges": [2, 0], "further_charges_may_be_stable": true, "transition_levels": [{"charges": "+2/0", "above_valence_band_eV": 1.08, "below_conduction_band_eV": 4.0}], "formation_energy_with_fermi_level_at_valence_band_top_eV": {"+2": -1.08, "0": 1.08}, "formation_energy_with_fermi_level_in_mid_gap_eV": 1.08, "growth_for_these_energies": {"chemical_potentials_from_elements_at_0_K_eV": {"Er": 0.0, "Al": 0.0}}}, "bader_charges": {"method": "Bader's partition of r²SCAN's density in our DFT code, on VASP's structures and spins, in units of e. They are usually much smaller than formal charges.", "by_the_cell's_charge": {"+3": {"guest": 1.97, "atom_that_it_replaces": 2.5, "nearest_neighbours": [{"element": "N", "count": 5, "mean_charge": -2.09, "in_the_perfect_crystal": -2.44}]}, "+2": {"guest": 1.97, "atom_that_it_replaces": 2.5, "nearest_neighbours": [{"element": "N", "count": 5, "mean_charge": -2.19, "in_the_perfect_crystal": -2.44}]}, "0": {"guest": 1.9, "atom_that_it_replaces": 2.5, "nearest_neighbours": [{"element": "N", "count": 4, "mean_charge": -2.33, "in_the_perfect_crystal": -2.45}]}, "−2": {"guest": 1.69, "atom_that_it_replaces": 2.5, "nearest_neighbours": [{"element": "N", "count": 4, "mean_charge": -2.37, "in_the_perfect_crystal": -2.45}]}}}, "second_code": {"method": "Our DFT code repeated the stable states in r²SCAN as single points on VASP's structures and spins, with its own PAW files and its own energies of the elements. It then searched each for a lower electronic state, with the spin free and the atoms held. The structures, the band edges, any change in a larger supercell and any hydrogen-like estimate are taken from the first calculation, so those aren't checked.", "levels_above_valence_band": {"(+2/0)": {"VASP_eV": 1.08, "dft_eV": 1.08, "difference_as_percent_of_the_gap": 0.0}}, "formation_energy_from_the_elements_in_mid_gap": {"VASP_eV": 0.86, "dft_eV": 1.08, "difference_as_percent": 26.4}, "search_by_charge": {"+3": "It found no state more than 0.05 eV lower.", "+2": "It found no state more than 0.05 eV lower.", "0": "It found no state more than 0.05 eV lower.", "−2": "It found no state more than 0.05 eV lower."}}, "g0w0": {"method": "Our DFT code ran G₀W₀ from r²SCAN, without spin–orbit coupling, on the host's own cell, with a k-mesh of 3×3×3, and on the defect's closed shells, with the supercell's 96 sites and one k-point. A closed shell's quasiparticle gives the level with the atoms held, and our own code corrects that for the cell's size, taking its charge as a point. VASP's energy of the relaxation that follows is added where an electron leaves, and subtracted where one arrives. A level that takes several electrons at once is the mean of its steps. These levels weren't converged in the cell's size or checked against measurements, and a d or f level can depend strongly on the functional from which G₀W₀ starts.", "host's_gap_eV": 5.84, "levels": {"(+2/0)": {"r²SCAN's_level_as_percent_of_HSE06's_gap": 21, "G₀W₀'s_level_above_its_valence_band_eV": 1.28, "as_percent_of_its_gap": 22, "steps": [{"from_charge": 2, "to_charge": 1, "G₀W₀'s_level_with_the_atoms_held_eV": 4.61, "r²SCAN's_relaxation_energy_eV": 3.24, "change_in_a_larger_supercell_eV": 0.21}, {"from_charge": 0, "to_charge": 1, "G₀W₀'s_level_with_the_atoms_held_eV": 0.54, "r²SCAN's_relaxation_energy_eV": 0.45, "change_in_a_larger_supercell_eV": -0.02}]}}}}, "HSE06": {"method": {"name": "HSE06 supercell at one k-point, with the atoms relaxed from where r²SCAN left them after a search in PBEsol, and corrected for its size, with r²SCAN's changes of energy in a larger supercell of 240 atoms, with the 4f electrons of Er held in the core, as many as Er³⁺ has", "program": "Our DFT code, after the semilocal runs in VASP 6.6.1, with our own scripts for the search, the relaxations and the size correction", "known_error": "As it's run here, against 18 measured levels of s and p elements on a site (13 in Si or Ge), this method was 0.08 eV off on average, or 9% of the gap (36% at worst), and mostly too high, where guessing mid-gap is 32% off. That passed our mark. The tests of the method as it's run here weren't blind: the calculation, and our rules for which values count, were refined after results on those cases had been seen, though nothing was fitted to them. Any level at which the 4f shell of Er gains or loses an electron is missing, and so is any charge that needs one."}, "values": {"host_band_gap_eV": 5.04, "stable_charges": null, "transition_levels": [{"charges": "+2/0", "above_valence_band_eV": 1.09, "below_conduction_band_eV": 3.96}, {"charges": "0/-2", "above_valence_band_eV": null, "below_conduction_band_eV": null}]}}, "DD-RSH-CAM": {"method": {"name": "DD-RSH-CAM supercell at one k-point, with the atoms relaxed from where r²SCAN left them after a search in PBEsol, and corrected for its size, with r²SCAN's changes of energy in a larger supercell of 240 atoms, with the 4f electrons of Er held in the core, as many as Er³⁺ has", "program": "Our DFT code, after the semilocal runs in VASP 6.6.1, with our own scripts for the search, the relaxations and the size correction", "known_error": "As it's run here, against 16 measured levels of s and p elements on a site (13 in Si or Ge), this method was 0.10 eV off on average, or 10% of the gap (42% at worst), and mostly too high, where guessing mid-gap is 31% off. That passed our mark. It gave no value for 2 more. The tests of the method as it's run here weren't blind: the calculation, and our rules for which values count, were refined after results on those cases had been seen, though nothing was fitted to them. Any level at which the 4f shell of Er gains or loses an electron is missing, and so is any charge that needs one."}, "values": {"host_band_gap_eV": 5.89, "stable_charges": null, "transition_levels": [{"charges": "+2/0", "above_valence_band_eV": 1.75, "below_conduction_band_eV": 4.15}, {"charges": "0/-2", "above_valence_band_eV": null, "below_conduction_band_eV": null}]}}}, "formation_energy_from_the_elements_in_mid_gap": {"about": "The guest comes from its element at 0 K, and any atom that it replaces returns to its own, so no compound limits their chemical potentials. The Fermi level is in the middle of HSE06's gap, and each method has its own lowest charge there. The elements have r²SCAN's structures and magnetic orders in each method, but for weak moments and moves worth under 0.05 eV, and any change that r²SCAN found in a larger supercell is added in each. Unless it's noted otherwise, the r²SCAN and rev-vdW-DF2 values are VASP's, shifted by our DFT code's difference from it on single points in r²SCAN. The HSE06 value comes from the same code and supercells as its levels, with no dispersion forces. The rev-vdW-DF2 value comes from single points in VASP on r²SCAN's structures and spins, at each charge within 0.5 eV of the lowest in r²SCAN. HSE06's and rev-vdW-DF2's formation energies haven't been checked against measurements. The shift of VASP's values is 0.23 eV upwards. The 4f electrons of Er are held in the core, in the metal too, which may move all these values alike by some tenths of an eV.", "r²SCAN": {"program": "VASP, shifted towards our DFT code", "charge": 0, "energy_eV": 1.08}, "HSE06": {"program": "our DFT code", "charge": 0, "energy_eV": 1.14, "by_charge_with_fermi_level_at_valence_band_top_eV": {"+2": -1.03, "0": 1.14}}, "rev-vdW-DF2": {"program": "VASP, shifted towards our DFT code", "charge": 0, "energy_eV": 1.39}, "agreement": {"on_the_sign": "they agree", "spread_eV": 0.31, "spread_as_percent_of_the_mean_size": 26}}, "explaining_quantities": {"about": "These are for the first supercell, and the charges that came out stable, except those whose energy is only an estimate. Each functional relaxes from the last one's structure, and stops once it's predicted to gain under 8 meV more (16 in r²SCAN, after its first step), so distances may be a few hundredths of an Å off its own minimum, or still the last one's. One k-point can split bonds that should be equal, by as much as 6% for a soft centre in a narrow gap, and so a splitting of that size doesn't show a real distortion. A guest's move off its site may be false too. Orbitals are Kohn–Sham ones at the supercell's one k-point, which misses the band edges, and count from that functional's own valence-band top with no correction for the cell's charge, so they aren't transition levels. The nearest atoms needn't all be bonded.", "host_band_edges_on_r²SCAN's_structure_with_the_mean_potentials_aligned": {"r²SCAN": {"valence_band_top_eV": 0.0, "conduction_band_bottom_eV": 4.35}, "HSE06": {"valence_band_top_eV": -0.65, "conduction_band_bottom_eV": 4.43}}, "host_static_permittivity_in_r²SCAN_principal_values": [8.9, 9.5, 9.6], "r²SCAN": {"moments_and_shares": "within VASP's atomic spheres", "nearest_atoms_of_the_replaced_atom_Å": {"N": [1.85, 1.88, 1.93, 1.93]}, "by_charge": {"+3": {"is_settled": false, "nearest_atoms_Å": {"N": [2.13, 2.18, 2.22, 2.47, 2.53]}, "guest_off_its_site_Å": 0.33, "largest_move_of_a_host_atom_Å": 1.43, "the_cell's_moment_μB": 1, "moment_on_the_guest_μB": 0.04, "highest_filled_orbital": {"eV": 0.05, "percent_on_the_guest": 13}, "lowest_empty_orbital": {"eV": 1.21, "percent_on_the_guest": 11}}, "+2": {"nearest_atoms_Å": {"N": [2.14, 2.22, 2.24, 2.34, 2.53]}, "guest_off_its_site_Å": 0.31, "largest_move_of_a_host_atom_Å": 1.27, "the_cell's_moment_μB": 0, "highest_filled_orbital": {"eV": 0.55, "percent_on_the_guest": 15}, "lowest_empty_orbital": {"eV": 3.75, "percent_on_the_guest": 28}}, "0": {"nearest_atoms_Å": {"N": [2.14, 2.18, 2.18, 2.19]}, "guest_off_its_site_Å": 0.19, "largest_move_of_a_host_atom_Å": 0.8, "the_cell's_moment_μB": 0, "highest_filled_orbital": {"eV": 0.48, "percent_on_the_guest": 26}, "lowest_empty_orbital": {"eV": 4.7, "percent_on_the_guest": 6}}, "-2": {"is_settled": false, "nearest_atoms_Å": {"N": [2.16, 2.17, 2.19, 2.25]}, "guest_off_its_site_Å": 0.17, "largest_move_of_a_host_atom_Å": 0.53, "the_cell's_moment_μB": 0, "highest_filled_orbital": {"percent_on_the_guest": 32}, "lowest_empty_orbital": {"eV": 4.83, "percent_on_the_guest": 36}}}}, "HSE06": {"moments_and_shares": "Hirshfeld's and Voronoi's, in our DFT code", "nearest_atoms_of_the_replaced_atom_Å": {"N": [1.85, 1.88, 1.93, 1.93]}, "by_charge": {"+3": {"is_settled": false, "nearest_atoms_Å": {"N": [2.15, 2.19, 2.23, 2.48, 2.51]}, "guest_off_its_site_Å": 0.36, "largest_move_of_a_host_atom_Å": 1.49, "the_cell's_moment_μB": 1, "moment_on_the_guest_μB": 0.03, "highest_filled_orbital": {"eV": 0.07, "percent_on_the_guest": 4}, "lowest_empty_orbital": {"eV": 2.37, "percent_on_the_guest": 3}}, "+2": {"is_settled": false, "nearest_atoms_Å": {"N": [2.14, 2.22, 2.25, 2.35, 2.52]}, "guest_off_its_site_Å": 0.32, "largest_move_of_a_host_atom_Å": 1.28, "the_cell's_moment_μB": 0, "highest_filled_orbital": {"eV": 0.51, "percent_on_the_guest": 3}, "lowest_empty_orbital": {"eV": 4.69, "percent_on_the_guest": 12}}, "0": {"is_settled": false, "nearest_atoms_Å": {"N": [2.14, 2.19, 2.19, 2.19]}, "guest_off_its_site_Å": 0.18, "largest_move_of_a_host_atom_Å": 0.81, "the_cell's_moment_μB": 0, "highest_filled_orbital": {"eV": 0.41, "percent_on_the_guest": 5}, "lowest_empty_orbital": {"eV": 5.44, "percent_on_the_guest": 2}}, "-2": {"is_settled": false, "nearest_atoms_Å": {"N": [2.17, 2.18, 2.2, 2.25]}, "guest_off_its_site_Å": 0.17, "largest_move_of_a_host_atom_Å": 0.55, "the_cell's_moment_μB": 0, "highest_filled_orbital": {"eV": 3.11, "percent_on_the_guest": 12}, "lowest_empty_orbital": {"eV": 5.56, "percent_on_the_guest": 12}}}}, "DD-RSH-CAM": {"moments_and_shares": "Hirshfeld's and Voronoi's, in our DFT code", "nearest_atoms_of_the_replaced_atom_Å": {"N": [1.85, 1.88, 1.93, 1.93]}, "by_charge": {"+3": {"is_settled": false, "nearest_atoms_Å": {"N": [2.16, 2.21, 2.24, 2.49, 2.55]}, "guest_off_its_site_Å": 0.36, "largest_move_of_a_host_atom_Å": 1.56, "the_cell's_moment_μB": 1, "moment_on_the_guest_μB": 0.02, "highest_filled_orbital": {"eV": 0.06, "percent_on_the_guest": 4}, "lowest_empty_orbital": {"eV": 3.81, "percent_on_the_guest": 4}}, "+2": {"is_settled": false, "nearest_atoms_Å": {"N": [2.14, 2.23, 2.25, 2.36, 2.54]}, "guest_off_its_site_Å": 0.3, "largest_move_of_a_host_atom_Å": 1.3, "the_cell's_moment_μB": 0, "highest_filled_orbital": {"eV": 0.48, "percent_on_the_guest": 3}, "lowest_empty_orbital": {"eV": 5.62, "percent_on_the_guest": 13}}, "0": {"is_settled": false, "nearest_atoms_Å": {"N": [2.15, 2.2, 2.2, 2.2]}, "guest_off_its_site_Å": 0.18, "largest_move_of_a_host_atom_Å": 0.81, "the_cell's_moment_μB": 0, "highest_filled_orbital": {"eV": 0.39, "percent_on_the_guest": 5}, "lowest_empty_orbital": {"eV": 6.41, "percent_on_the_guest": 2}}, "-2": {"is_settled": false, "nearest_atoms_Å": {"N": [2.17, 2.18, 2.2, 2.26]}, "guest_off_its_site_Å": 0.17, "largest_move_of_a_host_atom_Å": 0.57, "the_cell's_moment_μB": 0, "highest_filled_orbital": {"eV": 3.35, "percent_on_the_guest": 13}, "lowest_empty_orbital": {"eV": 6.5, "percent_on_the_guest": 11}}}}}, "structure": {"host": {"relaxed_in": "r²SCAN", "relaxed_by": "our DFT code", "cell": {"a": 9.766, "b": 6.092, "c": 7.183, "beta": 132.7}, "sites": [["Al", "2a", 0, 0, 0], ["Al", "2a", 0.0951, 0, 0.6771], ["Al", "2a", 0.5158, 0, 0.004], ["Al", "4b", 0.2637, 0.2519, 0.5113], ["Al", "4b", 0.3422, 0.2447, 0.1726], ["B", "2a", 0.5887, 0, 0.6741], ["N", "2a", 0.3234, 0, 0.0039], ["N", "2a", 0.4203, 0, 0.671], ["N", "2a", 0.7938, 0, 0.9766], ["N", "2a", 0.9055, 0, 0.6749], ["N", "4b", 0.0727, 0.2707, 0.5221], ["N", "4b", 0.1504, 0.2458, 0.1743]], "starting_structure": "an ordered model of a disordered alloy, made by putting other elements into a structure from the Materials Project or the Crystallography Open Database and relaxing it with the learned potential PET-OMat"}, "defect_in_r²SCAN": {"supercell_vectors_Å": [[9.766, 0.0, 0.005], [4.883, -9.137, 0.003], [-0.018, 0.0, -10.558]], "the_16_nearest_atoms_from_the_guest_by_charge_Å": {"+3, not settled": [["N", 0.5, -1.71, -1.16], ["N", 0.31, 1.53, -1.51], ["N", -2.2, -0.07, -0.24], ["N", -0.78, -0.88, 2.17], ["N", 0.5, 2.16, 1.22], ["N", 2.74, -0.02, -0.26], ["Al", -0.4, 1.36, 2.53], ["Al", -0.2, 2.91, -0.34], ["Al", 2.21, 1.52, -1.22], ["Al", 2.34, -1.63, -1.16], ["Al", -0.21, -3.13, -0.26], ["Al", -2.58, 1.46, -1.17], ["Al", -2.92, 0.05, 1.44], ["Al", -0.19, -1.61, -2.85], ["B", -0.24, 1.46, -2.94], ["B", 0.09, -1.96, 2.67]], "+2": [["N", 0.51, -1.72, -1.17], ["N", 0.31, 1.58, -1.52], ["N", -2.22, -0.04, -0.25], ["N", -0.7, -0.72, 2.12], ["N", 0.5, 2.14, 1.24], ["N", 2.75, 0.0, -0.26], ["Al", -0.41, 1.24, 2.54], ["Al", 2.19, 1.54, -1.21], ["Al", -0.2, 2.92, -0.32], ["Al", 2.35, -1.61, -1.15], ["Al", -0.21, -3.1, -0.24], ["Al", -2.58, 1.5, -1.17], ["Al", -2.87, 0.05, 1.47], ["B", 0.04, -1.85, 2.66], ["Al", -0.19, -1.58, -2.85], ["B", -0.24, 1.51, -2.94]], "0": [["N", 0.59, -1.77, -1.05], ["N", -2.18, -0.11, -0.06], ["N", 0.5, -0.39, 2.09], ["N", 0.44, 1.63, -1.39], ["N", 2.79, -0.04, -0.05], ["N", 0.6, 2.4, 1.39], ["Al", -0.09, 1.3, 2.63], ["Al", 2.3, 1.51, -1.04], ["Al", -0.1, 2.96, -0.19], ["Al", 2.36, -0.11, 1.8], ["Al", -2.54, 1.44, -0.99], ["Al", 2.43, -1.64, -0.98], ["Al", -2.59, -0.1, 1.74], ["B", -0.14, -1.67, 2.67], ["Al", -0.13, -3.15, -0.09], ["B", -0.14, 1.49, -2.79]], "-2, not settled": [["N", 0.48, -0.29, 2.09], ["N", 0.64, -1.73, -1.14], ["N", -2.19, -0.04, -0.11], ["N", 0.39, 1.65, -1.48], ["N", 2.85, -0.01, -0.13], ["Al", 2.31, 0.06, 1.7], ["Al", 0.02, 1.58, 2.41], ["Al", 2.24, 1.56, -1.02], ["B", -0.26, 1.21, -2.7], ["Al", -0.02, 2.99, -0.07], ["Al", -2.57, 0.02, 1.7], ["B", -0.16, -1.5, 2.69], ["Al", -0.07, -3.1, -0.15], ["Al", 2.47, -1.59, -1.05], ["Al", -2.54, 1.52, -1.02], ["Al", -0.1, -1.63, -2.78]]}}}, "notes": {"on all the methods": ["Charges from +4 to −2 were calculated, in a supercell of 96 atoms whose images lie 9.8 Å apart. There, at one mean-value k-point, away from Γ, VASP relaxed 184 defect structures with PBEsol, and then, with r²SCAN, the best at each charge that the defect held. A relaxation stops, often at its first step in the second functional, once it is predicted to gain under 4 meV more in the first or 8 meV in the second (16 after its first step), and that gain is counted. One that runs out of steps may have up to 50 meV left. The size correction (after Kumagai and Oba) uses a static permittivity of 8.9 to 9.6 by axis. Of the structures in PBEsol, 56 began from random distortions on the reported site, at charges of +3, +2, +1, 0, −1 and −2, and ten of these came to no usable end. Where PBEsol left other forms near the best there, the lowest few were relaxed in r²SCAN too. Last, five in PBEsol began from the best structure of a nearby charge, which led to a lower state at a charge of 0. That stage, with its finds carried to nearby charges, lowered the first supercell's own state by 0.18 eV at 0. Since the first supercell's size can decide between close structures, one more of them, at a charge of −2, was relaxed in r²SCAN in a larger one too. For the charge −2 such a structure lies 0.28 eV (5% of HSE06's gap) below the earlier choice there, and 0.07 eV below it in the first supercell. It takes that one's place in both cells. A structure that was replaced didn't go on to the hybrids, in which it could be the lower. Each of three sites of Al had its own search through the charges. The numbers here are for the site Al5, on which the defect costs least in r²SCAN, to within 0.1 eV, in mid-gap. Of the five sites that Al has, only three were calculated.", "The 4f electrons of Er are held in the core, so any band edge, level or trapping that they would bring is left out.", "The levels on the other sites are only for information, and are from r²SCAN's energies in the first supercell, counted from HSE06's valence-band top. On Al4 it costs 0.16 eV more in mid-gap, and has (+1/0) at 0.97 eV; (0/−2) at 4.82 eV. On Al3 it costs 0.37 eV more in mid-gap, and has (+1/0) at 0.81 eV; (0/−2) at 4.93 eV.", "An electron that might trap itself beside it wasn't sought.", "This Er has its usual valence at a charge of 0, so at −2 the last electrons may be trapped on the host's atoms beside it.", "This Er has no valence electron left to give once the defect's charge is 0, so at +2 the further holes are on the host's atoms.", "Only the nearest neighbours are listed, so longer bonds may be left out.", "An element's sites are numbered in the order in which the structure lists them.", "Every value leaves out spin–orbit coupling, which in r²SCAN hardly changes the host's gap.", "The host was relaxed with its symmetry kept. On a coarser k-mesh that both codes took, VASP's gap with the supercell's PAW files differs from our DFT code's in HSE06 by −0.005 eV (−0.1%), and in DD-RSH-CAM by −0.019 eV (−0.3%).", "DD-RSH-CAM's share of exact exchange comes from the electronic permittivity in r²SCAN, and wasn't made self-consistent. Fitted to the screening in the random-phase approximation on r²SCAN's bands, its inverse range is 1.45 Å⁻¹.", "The search can still miss a lower structure. In 91 settled defects of a random sample, twelve further random starting structures at each charge that they held lowered the least energy at some Fermi level by over 0.1 eV in 11, in r²SCAN's first supercell. The median of those falls was 0.4 eV (17% of the gap), and the largest 1.9 eV. Counting unstable charges too, 27 of 424 states fell by over 0.1 eV. This record's values include no such further random structures.", "At a charge of 0, the search's last stage replaced its earlier state, for a gain of under 0.5 eV. That earlier state could still be the lower in a larger supercell or a hybrid.", "To scale any error here, 0.1 eV is 2% of this crystal's gap in HSE06. The tests and other runs of ours that the methods' notes cite mostly used earlier builds of the programs."], "on r²SCAN": ["Aligned by the mean electrostatic potential, HSE06's valence-band top lies 0.65 eV below r²SCAN's, and its conduction-band bottom 0.08 eV above r²SCAN's, whose gap is 4.35 eV with the supercell's settings. Unless it is said below, a deep level stays put while those edges move, so its depth changes by that edge's shift.", "With r²SCAN, VASP also relaxed the states that are stable or nearly so in a larger supercell, of 240 atoms whose images lie 14.4 Å apart, and corrected them likewise. That changed their energies by −0.22 eV at +3, −0.22 eV at +2, −0.02 eV at +1, −0.03 eV at +1 with the hole trapped, −0.04 eV at 0, −0.04 eV at −1 and −0.22 eV at −2. The results include those changes, while the structures and the relaxation that follows a capture are the first cell's. Any other charge takes the change of the nearest one that was repeated without a trapped carrier, or of that one's earlier structure where the larger cell chose another. Counting from the valence-band top, and with the structures that the larger cell chose, the first cell alone gave (+3/+2) at 0.61 eV; (+2/+1) at 0.94 eV; (+1/0) at 1.04 eV; (0/−1) at 4.78 eV; (−1/−2) at 4.82 eV. Not all of that is settled.", "The level (+2/0) takes more than one electron at once, but there the charge +1 lies 0.05 eV higher with its hole self-trapped (and its self-interaction taken out), so near that a negative U isn't shown.", "At a charge of 0, it has 4 N at 2.14 to 2.19 Å, where Al had 4 N at 1.85 to 1.93 Å, and one N atom has moved 0.8 Å towards the defect's site. At a charge of +2, it has 5 N at 2.14 to 2.53 Å, where Al had 4 N at 1.85 to 1.93 Å, and lies 0.3 Å off the site, and 2 N atoms have moved 1.1 to 1.3 Å off their sites, and two N have formed a bond of 1.59 Å. At a charge of −2, it has 4 N at 2.16 to 2.25 Å, where Al had 4 N at 1.85 to 1.93 Å. At a charge of +3, with one unpaired electron and 54% of the atoms' spin on one N, it has 5 N at 2.13 to 2.53 Å, where Al had 4 N at 1.85 to 1.93 Å, and lies 0.3 Å off the site, and one N atom has moved 1.4 Å off its site, and two N have formed a bond of 1.44 Å.", "The following capture's numbers are only for information, and aren't settled, since one of its two states is never stable. At a charge of +1 the defect can capture an electron from the conduction-band bottom, which frees 4.06 eV. The atoms then move, by 1.6 amu^½ Å in mass-weighted distance, and give 0.68 eV to phonons, so the emission peaks at 3.37 eV. Of that relaxation, 0.22 eV is the correction for the cell's size, mostly for the ions' polarisation beyond it. The motion and its forces are only those within the cell. By the forces that set off that motion, the phonons' mean energy is 84 meV, and so the Huang–Rhys factor is 8.1. That makes the band 0.56 eV wide at half its height in the cold, and 0.59 eV at 300 K. The two states' parabolas cross 4.2 eV up, which is the classical barrier to capture without light. Any error in HSE06's gap passes into these energies. This capture is at the level (+1/0), 1.03 eV above the valence-band top and 4.06 eV below the conduction-band bottom. That isn't among the levels above, since the state at a charge of +1 misses being stable by 0.05 eV where it comes nearest. In that state the hole traps itself. 39% of its orbital is on one N, with 28% on one Er and 20% in all on two more N nearby. The first N's bond to B, of 1.54 Å, lengthens by 0.02 Å, its 2 bonds to Al, of 1.87 to 1.90 Å, lengthen by between 0.07 and 0.10 Å, and its bond to Er, of 2.18 Å, lengthens by 0.01 Å.", "At a charge of +3 the last hole lies on the host, is repelled by the defect, and is bound by less than the valence-band top moves from r²SCAN to HSE06, so that charge isn't counted. At a charge of −2, but for the move of the conduction-band bottom to HSE06's, electrons are bound hardly more deeply than in the perfect crystal, if at all, and may lie on the host. So that charge isn't counted. Whether a charge more positive than +2 is stable isn't known, since that turns on an energy that this method can't give. Whether a charge more negative than 0 is stable isn't known, since that turns on an energy that this method can't give.", "These numbers aren't settled, and are only for information. With the Fermi level at the valence-band top, the formation energy came out at −0.32 eV at a charge of +4, −1.69 eV at +3, 5.86 eV at −1 and 10.50 eV at −2. Counted from the valence-band top, the runs put the level (+3/+2) at 0.61 eV and the level (0/−2) at 4.71 eV.", "With the Fermi level at the valence-band top, the formation energy is 0.05 eV at a charge of +1. By these runs that charge is never stable.", "The supercell's shape and volume were held, and the strain around this Er reaches its images, so the formation energies may be too high or too low.", "HSE06 often makes so wide a gap too narrow, by a few tenths of an eV or, in the widest, by over 2 eV, so levels may lie further from one edge or both than is given, and one just inside the true gap may be missed. The edges' error also passes into the formation energies of charged states, and of those with a shallow or localised carrier.", "The formation energies count from the elements at 0 K, and not from a real growth, since a compound that limits that is held out so that predictions can be checked on it. So they don't tell how readily the defect forms, and may be below zero."], "on HSE06": ["Our DFT code then relaxed the perfect cell and eight of the defect's structures in HSE06, on the same lattice. The perfect cell's atoms moved by up to 0.01 Å, which gained 0.01 eV, and the defect's structures were given the same moves beforehand. The valence-band top and the gap of 5.04 eV are HSE06's by our DFT code for the crystal's own cell, whose atoms were relaxed likewise, but on a k-mesh and with its symmetry kept. That narrowed the gap by 0.04 eV.", "The study in r²SCAN has these doubts. At a charge of +3 the last hole lies on the host, is repelled by the defect, and is bound by less than the valence-band top moves from r²SCAN to HSE06, so that charge isn't counted. At a charge of −2, but for the move of the conduction-band bottom to HSE06's, electrons are bound hardly more deeply than in the perfect crystal, if at all, and may lie on the host. So that charge isn't counted. Whether a charge more positive than +2 is stable isn't known, since that turns on an energy that this method can't give. Whether a charge more negative than 0 is stable isn't known, since that turns on an energy that this method can't give. The hybrid started only from its structures, so a level beside a charge of −2 isn't settled here either.", "A charge of +3 isn't counted, since in r²SCAN the last carrier at +3 lies on the host, and is repelled by the defect.", "At each structure's end our DFT code searched for a lower electronic state, with the net spin free. The atoms were held in that search, so it can miss a state that is lower only once they have moved. For the states that count it found none more than 0.03 eV lower.", "With r²SCAN, VASP also relaxed the states that are stable or nearly so in a larger supercell, of 240 atoms whose images lie 14.4 Å apart, and corrected them likewise. That changed their energies by −0.22 eV at +3, −0.22 eV at +2, −0.03 eV at +1, −0.04 eV at 0, −0.04 eV at −1 and −0.22 eV at −2. HSE06 wasn't run in that cell, and its energies at those charges are given the same changes. Any other charge takes the change of the nearest one that was repeated without a trapped carrier, or of that one's earlier structure where the larger cell chose another. Where its own hole is spread and not trapped, that state takes the change of the one without it.", "As the Fermi level rises through the gap, the defect's charge seems to go from +3 to +2, then 0, then −2. (+3/+2) isn't settled, and came out 0.49 eV above the valence-band top and 4.55 eV below the conduction-band bottom. (+2/0) lies 1.09 eV above the valence-band top and 3.96 eV below the conduction-band bottom. It takes more than one electron at once (negative U), and there the charge +1 lies 0.35 eV higher. (0/−2) isn't settled, and came out 4.56 eV above the valence-band top and 0.48 eV below the conduction-band bottom. It takes more than one electron at once (negative U), and there the charge −1 lies 0.12 eV higher.", "Counting from the valence-band top, the study from r²SCAN's energies, in HSE06's gap of 5.08 eV on r²SCAN's structure, has (+3/+2) at 0.61 eV; (+2/0) at 1.08 eV; (0/−2) at 4.71 eV. Not all of that study's levels are settled.", "At a charge of 0, it has 4 N at 2.14 to 2.19 Å, where Al had 4 N at 1.85 to 1.93 Å, and one N atom has moved 0.8 Å towards the defect's site. At a charge of +2, it has 5 N at 2.14 to 2.52 Å, where Al had 4 N at 1.85 to 1.93 Å, and lies 0.3 Å off the site, and 2 N atoms have moved 1.1 to 1.3 Å off their sites, and two N have formed a bond of 1.57 Å. At a charge of −2, it has 4 N at 2.17 to 2.25 Å, where Al had 4 N at 1.85 to 1.93 Å. At a charge of +3, with one unpaired electron and 52% of the atoms' spin on one N, it has 5 N at 2.15 to 2.51 Å, where Al had 4 N at 1.85 to 1.93 Å, and lies 0.4 Å off the site, and one N atom has moved 1.5 Å off its site, and two N have formed a bond of 1.39 Å.", "The defect's own relaxation in HSE06 gained 0.06 eV at +4, 0.06 eV at +3, 0.02 eV at +2, 0.03 eV at +1, 0.01 eV at 0, 0.02 eV at −1 and 0.02 eV at −2.", "The following capture's numbers are only for information, and aren't settled, since one of its two states isn't counted as stable. At a charge of +2 the defect can capture an electron from the conduction-band bottom, which frees 3.61 eV. Of that relaxation, 0.14 eV is the correction for the cell's size, mostly for the ions' polarisation beyond it. The motion and its forces are only those within the cell. By the forces that set off that motion, the phonons' mean energy is 37 meV, and so the Huang–Rhys factor is 81. That makes the band 0.78 eV wide at half its height in the cold, and 1.00 eV at 300 K. The two states' parabolas cross 0.03 eV up, which is the classical barrier to capture without light. Any error in HSE06's gap passes into these energies. This capture is at the level (+2/+1), 1.44 eV above the valence-band top and 3.61 eV below the conduction-band bottom. That isn't among the levels above, since the state at a charge of +1 misses being stable by 0.35 eV where it comes nearest. In that state, with one unpaired electron and 54% of the atoms' spin on one N, it has 4 N at 2.15 to 2.25 Å, where Al had 4 N at 1.85 to 1.93 Å, and lies 0.3 Å off the site, and one N atom has moved 0.9 Å towards the defect's site.", "HSE06 often makes so wide a gap too narrow, by a few tenths of an eV or, in the widest, by over 2 eV, so levels may lie further from one edge or both than is given, and one just inside the true gap may be missed.", "The search can miss holes that are trapped on separate anions, and the hybrid was given a further start for them only where its notes say so, on one choice of atoms. So a state with several holes may lie lower than any here, by some tenths of an eV or more, which would move or add levels on the valence band's side."], "on DD-RSH-CAM": ["Our DFT code then relaxed the perfect cell and eight of the defect's structures in DD-RSH-CAM, on the same lattice. The perfect cell's atoms hardly moved. The valence-band top and the gap of 5.89 eV are DD-RSH-CAM's by our DFT code for the crystal's own cell, whose atoms were relaxed likewise, but on a k-mesh and with its symmetry kept. That hardly changed the gap. DD-RSH-CAM's share of exact exchange falls from 100% at short range to 23% at long range, which is the inverse of the crystal's electronic permittivity, and is half way between at 0.3 Å.", "The study in r²SCAN has these doubts. At a charge of +3 the last hole lies on the host, is repelled by the defect, and is bound by less than the valence-band top moves from r²SCAN to HSE06, so that charge isn't counted. At a charge of −2, but for the move of the conduction-band bottom to HSE06's, electrons are bound hardly more deeply than in the perfect crystal, if at all, and may lie on the host. So that charge isn't counted. Whether a charge more positive than +2 is stable isn't known, since that turns on an energy that this method can't give. Whether a charge more negative than 0 is stable isn't known, since that turns on an energy that this method can't give. The hybrid started only from its structures, so a level beside a charge of −2 isn't settled here either.", "A charge of +3 isn't counted, since in r²SCAN the last carrier at +3 lies on the host, and is repelled by the defect.", "At each structure's end our DFT code searched for a lower electronic state, with the net spin free. The atoms were held in that search, so it can miss a state that is lower only once they have moved. For the states that count it found none more than 0.03 eV lower.", "With r²SCAN, VASP also relaxed the states that are stable or nearly so in a larger supercell, of 240 atoms whose images lie 14.4 Å apart, and corrected them likewise. That changed their energies by −0.22 eV at +3, −0.22 eV at +2, −0.03 eV at +1, −0.04 eV at 0, −0.04 eV at −1 and −0.22 eV at −2. DD-RSH-CAM wasn't run in that cell, and its energies at those charges are given the same changes. Any other charge takes the change of the nearest one that was repeated without a trapped carrier, or of that one's earlier structure where the larger cell chose another. Where its own hole is spread and not trapped, that state takes the change of the one without it.", "As the Fermi level rises through the gap, the defect's charge seems to go from +3 to +2, then 0, then −2. (+3/+2) isn't settled, and came out 1.17 eV above the valence-band top and 4.72 eV below the conduction-band bottom. (+2/0) lies 1.75 eV above the valence-band top and 4.15 eV below the conduction-band bottom. It takes more than one electron at once (negative U), and there the charge +1 lies 0.42 eV higher. (0/−2) isn't settled, and came out 5.17 eV above the valence-band top and 0.73 eV below the conduction-band bottom. It takes more than one electron at once (negative U), and there the charge −1 lies 0.22 eV higher.", "Counting from the valence-band top, the study from r²SCAN's energies, in HSE06's gap of 5.1 eV, has (+3/+2) at 0.61 eV; (+2/0) at 1.08 eV; (0/−2) at 4.71 eV. That puts (+3/+2) 4.48 eV, (+2/0) 4.00 eV and (0/−2) 0.38 eV below HSE06's conduction-band bottom. Not all of that study's levels are settled.", "At a charge of 0, it has 4 N at 2.15 to 2.20 Å, where Al had 4 N at 1.85 to 1.93 Å, and one N atom has moved 0.8 Å towards the defect's site. At a charge of +2, it has 5 N at 2.14 to 2.54 Å, where Al had 4 N at 1.85 to 1.93 Å, and lies 0.3 Å off the site, and 2 N atoms have moved 1.1 to 1.3 Å off their sites, and two N have formed a bond of 1.57 Å. At a charge of −2, it has 4 N at 2.17 to 2.26 Å, where Al had 4 N at 1.85 to 1.93 Å. At a charge of +3, with one unpaired electron and 58% of the atoms' spin on one N, it has 5 N at 2.16 to 2.55 Å, where Al had 4 N at 1.85 to 1.93 Å, and lies 0.4 Å off the site, and one N atom has moved 1.6 Å off its site, and two N have formed a bond of 1.38 Å.", "The defect's own relaxation in DD-RSH-CAM gained 0.11 eV at +4, 0.14 eV at +3, 0.04 eV at +2, 0.07 eV at +1, 0.02 eV at 0, 0.03 eV at −1 and 0.05 eV at −2.", "The following capture's numbers are only for information, and aren't settled, since one of its two states isn't counted as stable. At a charge of +2 the defect can capture an electron from the conduction-band bottom, which frees 3.73 eV. Of that relaxation, 0.15 eV is the correction for the cell's size, mostly for the ions' polarisation beyond it. The motion and its forces are only those within the cell. By the forces that set off that motion, the phonons' mean energy is 39 meV, and so the Huang–Rhys factor is 74. That makes the band 0.79 eV wide at half its height in the cold, and 0.99 eV at 300 K. The two states' parabolas cross 0.07 eV up, which is the classical barrier to capture without light. Any error in DD-RSH-CAM's gap passes into these energies. This capture is at the level (+2/+1), 2.16 eV above the valence-band top and 3.73 eV below the conduction-band bottom. That isn't among the levels above, since the state at a charge of +1 misses being stable by 0.42 eV where it comes nearest. In that state, with one unpaired electron and 61% of the atoms' spin on one N, it has 4 N at 2.16 to 2.24 Å, where Al had 4 N at 1.85 to 1.93 Å, and lies 0.3 Å off the site, and one N atom has moved 0.9 Å towards the defect's site.", "The search can miss holes that are trapped on separate anions, and the hybrid was given a further start for them only where its notes say so, on one choice of atoms. So a state with several holes may lie lower than any here, by some tenths of an eV or more, which would move or add levels on the valence band's side."]}, "run_times": ["HSE06 single point, with a search for lower states, in our DFT code, 2 runs (96 atoms): 156 to 257 s each on 8 vCPUs (AMD EPYC).", "HSE06 relaxation, with a search for lower states, in our DFT code, 9 runs (96 atoms): 151 to 1,022 s each on 8 vCPUs (AMD EPYC, Intel Xeon).", "HSE06 band edges of the host in our DFT code (16 atoms): 18 s on 16 vCPUs (AMD EPYC).", "HSE06 relaxation of the host's own cell in our DFT code (16 atoms): 50 s on 8 vCPUs (AMD EPYC).", "HSE06 band edges of the host in our DFT code (16 atoms): 128 s on 8 vCPUs (Intel Xeon).", "DD-RSH-CAM single point, with a search for lower states, in our DFT code, 2 runs (96 atoms): 243 to 1,198 s each on 8 vCPUs (AMD EPYC, Intel Xeon).", "DD-RSH-CAM relaxation, with a search for lower states, in our DFT code, 9 runs (96 atoms): 151 to 1,821 s each on 8 vCPUs (AMD EPYC, Intel Xeon).", "DD-RSH-CAM band edges of the host in our DFT code (16 atoms): 27 s on 16 vCPUs (AMD EPYC).", "DD-RSH-CAM relaxation of the host's own cell in our DFT code (16 atoms): 93 s on 8 vCPUs (AMD EPYC).", "DD-RSH-CAM band edges of the host in our DFT code (16 atoms): 83 s on 8 vCPUs (AMD EPYC).", "HSE06 single point of a reference in our DFT code, 2 runs (1 to 2 atoms): 12 to 49 s each on 8 vCPUs (AMD EPYC).", "r²SCAN single point, with a search for lower states, in our DFT code, 5 runs (96 atoms): 30 to 185 s each on 8 vCPUs (AMD EPYC, Intel Xeon).", "r²SCAN single point of a reference in our DFT code, 2 runs (1 to 2 atoms): 3 to 5 s each on 8 vCPUs (AMD EPYC).", "G₀W₀ of the host in our DFT code (16 atoms): 20 s on 16 vCPUs (AMD EPYC).", "G₀W₀ of a doped supercell in our DFT code, 2 runs (96 atoms): 46 to 47 s each on 16 vCPUs (AMD EPYC)."]}